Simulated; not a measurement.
{"formula": "Ag6GeF12", "space_group": "R-3", "property": "a calculation that gave no result", "of": {"calculation": "the phonons' Boltzmann equation", "settings": {"functional": "r2SCAN", "temperature": 300, "grain": 100}}, "method": {"name": "the phonons' Boltzmann equation, for the crystal as relaxed in r²SCAN", "program": "dft"}, "notes": ["The remaining notes are on the crystal's structure and ground state.", "Without a U, r²SCAN can turn an insulating oxide or halide with moments into a metal.", "r²SCAN can give a metal moments that are too large, or that the real one lacks, and can choose the wrong order."], "caution": "The crystal's structure or ground state is in some doubt; see the notes after the results.", "structure": {"cell": {"a": 9.981, "c": 9.678}, "sites": [["Ag", "18f", 0.0423, 0.2475, 0.6513], ["Ge", "3a", 0, 0, 0], ["F", "18f", 0.0229, 0.2333, 0.3988], ["F", "18f", 0.06, 0.1701, 0.8939]], "relaxed_in": "r²SCAN", "starting_structure": "a calculated one from the Open Quantum Materials Database"}, "ground_state": {"method": "r²SCAN", "program": "dft", "energy_above_hull_meV_per_atom": 4, "magnetic_order": "ferromagnetic", "kind_of_order_is_decided_in_this_method": false}, "notes_on_the_results": {"notes": ["The conductivity isn't settled, since in 24 of the 37 pairs of displaced supercells the electrons settled with other magnetic moments than the crystal's at rest. The supercells have other k-points and another smearing than the ground state, which can change a metal's moments too.", "The remaining notes are on the crystal's structure and ground state.", "The magnetic order is undecided, since the lowest states are too close to rank with confidence.", "The ground state's Fermi level lies about 0.3 eV below a gap of about 1.5 eV, with 2 holes between them for every 19 atoms."]}, "run_times": {"this_calculation": ["Drawing of randomly displaced supercells: 2 s on 4 vCPUs (AMD EPYC).", "r²SCAN single point, 78 runs (spin-polarised): from 29 s (57 atoms, 18 k-points) to 4.2 min (95 atoms, 36 k-points) on 16 vCPUs, summing to 2.0 h.", "Together these used 32 vCPU-hours."]}}